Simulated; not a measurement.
{"formula": "Fe2Ni", "space_group": "Cmcm", "property": "electric field gradients and quadrupole couplings", "method": {"name": "r²SCAN", "program": "our DFT code", "known_error": "In our tests on 74 crystals, none a known magnet or with a U, 83 quadrupole couplings lay typically 10% from the measured ones, but small ones can be far off, and in four salts with nearly degenerate d orbitals Fe's Mössbauer splittings were mostly 1.6 to 3 times too large."}, "notes": ["The gradients are for atoms at rest. Vzz is the tensor's principal value of largest size. A coupling is the size of eQVzz/h, for the isotope's tabulated quadrupole moment Q (Stone, IAEA, INDC(NDS)-0833, 2021). A site's number counts its element's sites in the structure's order.", "The gradient at Ni is less sure than the known error says. In our repeats of gradients over 0.3 × 10²¹ V/m² that passed our other checks, our DFT code's and VASP's sizes differed by over a quarter at 17 of 48 sites of Ni and 12 of 44 of Ir, against 4% of all others.", "The gradients are those of the magnetic state, whose order, uneven filling of the orbitals or slight distortion can give a site a gradient or an asymmetry that the structure's symmetry forbids. Where it makes a site's atoms differ, the largest is given. An NQR line leaves out the hyperfine field of that order, which would split it.", "The remaining notes are on the crystal's structure and ground state.", "r²SCAN puts the magnetic metals Cr, Fe and Co too low in energy beside many of their compounds, so one that has been made can seem unstable, most of all where that element is among its competing phases.", "r²SCAN can give a metal moments that are too large, or that the real one lacks, and can choose the wrong order."], "caution": "Some of these results are doubtful; see the notes after them.", "values": {"sites": {"Fe1": {"Vzz_1e21_V_per_m2": -1.98, "asymmetry": 0.95}, "Fe2": {"Vzz_1e21_V_per_m2": 1.8, "asymmetry": 0.41}, "Ni": {"Vzz_1e21_V_per_m2": -3.4, "asymmetry": 0.21, "Vzz_axis": "along a", "isotope": "61Ni", "quadrupole_coupling_size_MHz": 13.3, "highest_NQR_line_MHz": 6.72}}}, "structure": {"cell": {"a": 3.228, "b": 11.513, "c": 3.736}, "sites": [["Fe", "4c", 0, 0.0829, 0.25], ["Fe", "4c", 0, 0.7511, 0.25], ["Ni", "4c", 0, 0.4214, 0.25]], "relaxed_in": "r²SCAN", "starting_structure": "a calculated one from the Alexandria database"}, "ground_state": {"method": "r²SCAN", "program": "our DFT code", "energy_above_hull_meV_per_atom": 37, "magnetic_order": "ferromagnetic"}, "notes_on_the_results": {"notes": ["By Löwdin's projections, Ni's d orbitals hold 8.79 electrons, and dxy + dx²−y² − (dxz + dyz)/2 − dz² is −0.11, with z along the axis of Vzz. These counts move charge from anions to cations, so they compare only between sites with like neighbours, and to about 0.03 electron. A positive imbalance makes Vzz more positive, but uneven p orbitals, which aren't counted, often outweigh it.", "At Fe1 and Fe2, a coarser mesh of k-points may change the gradient by up to a quarter, or by 0.04 × 10²¹ V/m² where it is small.", "Where the asymmetry is near 1, Vzz's sign and axis say little.", "The remaining notes are on the crystal's structure and ground state.", "Learned potentials relaxed some other structures of this formula and put them higher, and DFT didn't calculate them, so one may still be lower."]}, "run_times": {"this_property": ["Our DFT code, r²SCAN single point with electric field gradients, 2 runs (6 atoms, spin-polarised): 40 s (2,646 k-points) and 80 s (5,390 k-points) on 16 vCPUs (AMD EPYC).", "Our DFT code, r²SCAN single point (6 atoms, 1,200 k-points, spin-polarised): 86 s on 4 vCPUs (AMD EPYC).", "Together these used 38 vCPU-minutes."]}}